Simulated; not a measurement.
{"formula": "Li2C2", "space_group": "Immm", "property": "large polarons", "method": {"name": "r²SCAN, by Fröhlich's model and Feynman's solution of it, from the band masses, the Born charges and the vibrations at Γ", "program": "dft", "known_error": "In our tests on six simple semiconductors and halides, the electrons' coupling lay within 20% of the value that follows from measurements in five (listed by Devreese, arXiv:cond-mat/0004497) and was half of it in CuCl (whose measured phonon we took from memory), and holes, edges of d or f bands and compounds of Pb, Bi or Po weren't tested."}, "notes": ["Masses are in electron masses, at the polar phonons' energy from each band edge, and α is the Fröhlich coupling. The model leaves out short-range forces, which can trap a carrier whatever its α.", "Here k is in the reciprocal vectors of the cell that is given.", "The remaining notes are on the crystal's structure and ground state.", "The gap in r²SCAN is typically 20 to 30% too narrow, by our tests."], "caution": "Some of these results are doubtful; see the notes after them.", "values": {"electron_frohlich_coupling": 1.81, "electron_polaron_binding_meV": 122, "electron_polaron_mass_m_e": 0.85, "hole_frohlich_coupling": 3.62, "hole_polaron_binding_meV": 251, "hole_polaron_mass_m_e": 5.6, "mean_longitudinal_polar_phonon_meV": 66}, "structure": {"cell": {"a": 3.611, "b": 4.822, "c": 5.358}, "sites": [["Li", "4i", 0, 0, 0.2387], ["C", "4g", 0, 0.3705, 0]], "relaxed_in": "r²SCAN", "starting_structure": "a measured one from the Crystallography Open Database"}, "ground_state": {"method": "r²SCAN", "program": "dft", "energy_above_hull_meV_per_atom": 11, "magnetic_order": "none"}, "notes_on_the_results": {"notes": ["ε∞ is 3.14 and ε₀ is 6.10, and 1/ε∞ − 1/ε₀, as a mean over directions, is 0.156. The longitudinal polar modes that screen most lie at about 66 meV.", "Electrons, at Γ: the conductivity mass is 0.60, and α uses ⟨√m⟩² = 0.63. Summed over the polar modes, α is 1.81, and with a mean phonon of 66 meV the length √(ħ/2mω) is 9.6 Å. The polaron is bound by 122 meV, and its mass is 0.85. Another valley at the zone-boundary point k = (0.5, 0.5, 0), 0.08 eV further from the gap, is left out.", "Holes, at the zone-boundary point k = (0.5, 0.5, 0.5): the conductivity mass is 1.9, and α uses ⟨√m⟩² = 2.4. Summed over the polar modes, α is 3.62, and with a mean phonon of 66 meV the length √(ħ/2mω) is 4.9 Å. The polaron is bound by 251 meV, and its mass is 5.6. With the band's anisotropy, the coupling is taken to add to the polaron's mass as α = 4.34 would in a round band. By direction and band, the masses run from about 0.88 to 5.4 or more, so one mass stands for them only roughly. So heavy a carrier, with so short a length, may really be a small polaron, which this model doesn't describe. Another valley at a point near k = (0.21, 0.53, 0), 0.06 eV further from the gap, is left out."]}, "run_times": {"this_property": ["r²SCAN DFPT Γ-point phonons, permittivity and Born charges with their ground state (4 atoms, 256 k-points, further k-points of its own for the field's response): 11 s on 4 vCPUs (AMD EPYC).", "r²SCAN single point with band energies, 8 runs (4 atoms, 256 k-points): from 3 s (bands at 11 k-points) to 4 s (bands at 15 k-points) on 4 vCPUs (AMD EPYC), summing to 30 s.", "Together these used 2.7 vCPU-minutes."]}}